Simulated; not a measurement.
{"formula": "SnTe", "space_group": "Fm-3m", "property": "core-level binding energy in X-ray photoemission", "of": {"line": "Sn 3d5/2"}, "method": {"name": "HSE06 without the valence electrons' spin–orbit coupling, with a core electron taken out of one atom in a supercell of 32 atoms, and the valence electrons relaxed (ΔSCF)", "program": "dft", "known_error": "In our tests without moments, this calculation in HSE06 put 15 measured lines of elements past Ti too low by 0.4 to 2.8 eV, so only differences between one element's crystals should be set against measurements."}, "notes": ["Counted from the valence band's top, an energy tells as much of that top as of the atom's charge, and a spectrum that is counted from the Fermi level would lie higher.", "If the valence band's top is mainly of the p states of Te, spin–orbit coupling would raise it, and the energy with it, by tenths of an eV.", "The energies are the calculation's own, with no measured line to set their scale. In the supercell, the DFT code's search for a lower state of the electrons was off. Satellites, vibrations and surfaces are left out.", "The remaining notes are on the crystal's structure and ground state.", "The ground state's two gaps alone don't show whether spin–orbit coupling has inverted the bands."], "caution": "Some of these results are doubtful; see the notes after them.", "values": {"binding_energy_from_the_valence_band_top_eV": null, "counted_from": "the valence band's top"}, "structure": {"cell": {"a": 6.328}, "sites": [["Sn", "4a", 0, 0, 0], ["Te", "4b", 0.5, 0.5, 0.5]], "relaxed_in": "r²SCAN+rVV10", "starting_structure": "a measured one from the Crystallography Open Database"}, "ground_state": {"method": "r²SCAN+rVV10", "program": "dft", "energy_above_hull_meV_per_atom": 0, "magnetic_order": "none"}, "notes_on_the_results": {"notes": ["The hole leaves the supercell charged, and the permittivity with which that is corrected for couldn't be calculated. So the energies are too low, by up to about 1.5 eV in a supercell of the usual size, and aren't counted as this crystal's values. The range over the sites needs no such correction.", "These are the figures that aren't counted. Sn 483.24 eV. The same calculation in plain r²SCAN gives 485.63 eV. Part of that difference is the core's own, and alike in all of the element's crystals.", "In HSE06 it has a gap of 1.1 eV on this calculation's k-points, where its ground state's own bands leave none. The zero is that of those few points.", "The remaining notes are on the crystal's structure and ground state.", "The ground state's bands, in r²SCAN+rVV10, touch or overlap only slightly, and that functional can close a real gap."]}, "run_times": {"this_property": ["HSE06 single point (2 atoms, 432 k-points): 10 s on 16 vCPUs (AMD EPYC).", "HSE06 ΔSCF core-level binding energy from a ground state and a spin-polarised core-hole run (32 atoms, 2×2×2 k-mesh): 12 min on 16 vCPUs (AMD EPYC).", "r²SCAN+rVV10 single point (2 atoms, 128 k-points): 4 s on 4 vCPUs (AMD EPYC).", "r²SCAN single point (2 atoms, 432 k-points): 4 s on 4 vCPUs (AMD EPYC).", "r²SCAN ΔSCF core-level binding energy from a ground state and a spin-polarised core-hole run (32 atoms, 2×2×2 k-mesh): 29 s on 16 vCPUs (AMD EPYC).", "Together these used 3.5 vCPU-hours."]}}